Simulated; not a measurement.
{"formula": "AcNbO4", "space_group": "I4_1/a", "property": "relaxed structure and formation energy", "method": {"name": "r²SCAN", "program": "dft", "known_error": "On oxides and halides in our tests, it missed measured formation enthalpies by 0.07 eV per atom and volumes by 1% on average."}, "notes": ["A learned potential took the relaxation's first steps, and DFT finished it. No distortion of lower symmetry was looked for, except any that an order of spins or orbitals brings, so the crystal may be unstable against one.", "The values with spin–orbit coupling rest on a further run, with no atom moved. All the others leave it out.", "The hull is built from a list of measured and predicted phases of these elements, in the same method. Most of those were relaxed by a learned potential and then loosely by DFT, which in a few left the potential's cell as it was.", "In our tests the cohesive energies of 22 transition metals missed by 0.4 eV per atom on average, and a compound carries its elements' errors in proportion.", "The formation energy is relative to fcc Ac, bcc Nb and O₂ molecules.", "Actinium has no stable isotope, so this crystal is radioactive.", "In a wide-gap oxide of Ti, V, Nb, Ta, Mo or W, the gap in r²SCAN is typically 0 to 15% below the measured edge of absorption, by our tests."], "values": {"formation_energy_eV_per_atom": -3.424, "energy_above_hull_meV_per_atom": 0, "cohesive_energy_eV_per_atom": 6.98, "band_gap_eV": 4.96, "gap_is_direct": false, "least_direct_gap_eV": 4.99, "density_g_per_cm3": 6.94, "volume_Å3_per_atom": 15.31, "magnetic_order": "none", "formation_energy_with_spin_orbit_eV_per_atom": -3.421, "band_gap_with_spin_orbit_eV": 4.94, "least_direct_gap_with_spin_orbit_eV": 4.98, "dimensions_of_bonding": 3, "is_polar": false, "nearest_neighbours_Å": {"Nb–O": 1.86, "Ac–O": 2.6}, "neighbours": {"Ac": "8 O at 2.60 Å [AcO₈ triangular dodecahedron]", "Nb": "4 O at 1.86 Å [NbO₄ tetrahedron, angles 107 to 115°]", "O": "1 Nb at 1.86 Å and 2 Ac at 2.60 Å"}, "shortest_distances_of_other_pairs_Å": {"Ac–Nb": 3.9}, "lowest_mixture_of_other_formulas": [{"formula": "AcNb3O9", "space_group": "P2_1/m", "share_of_atoms": 0.542, "formation_energy_eV_per_atom": -3.142, "structure_is_from": "Alexandria"}, {"formula": "Ac3NbO7", "space_group": "Cmcm", "share_of_atoms": 0.458, "formation_energy_eV_per_atom": -3.528, "structure_is_by_analogy": true}], "energy_above_that_mixture_meV_per_atom": -105}, "structure": {"origin_choice": 2, "cell": {"a": 5.52, "c": 12.058}, "sites": [["Ac", "4a", 0, 0.25, 0.125], ["Nb", "4b", 0, 0.25, 0.625], ["O", "16f", 0.1499, 0.0082, 0.7082]], "relaxed_in": "r²SCAN", "before_relaxation": {"source": "a calculated one, made by putting other elements into a structure from the Materials Project or the Crystallography Open Database and relaxing it with the learned potential PET-OMat", "space_group": "I4_1/a", "origin_choice": 2, "cell": {"a": 5.55, "c": 12.22}, "sites": [["Ac", "4a", 0, 0.25, 0.125], ["Nb", "4b", 0, 0.25, 0.625], ["O", "16f", 0.1502, 0.0041, 0.7078]]}}, "notes_on_the_results": {"notes": ["Through its 8 O, Ac shares edges with 4 Ac, and corners with 8 Nb. Through its 4 O, Nb shares corners with 8 Ac.", "Another structure of this formula, one built by analogy in space group P2/c, lies 23 meV per atom above the crystal.", "The relaxed crystal is itself among the listed phases, one built by analogy with a form of LaNbO₄.", "No moments survive from a start with parallel spins.", "The band gap is indirect, from a point near k = (0, 0, 0.5) to a point near k = (0.41, 0.54, 0.11). The least direct gap lies at the zone-boundary point k = (0, 0, 1). Here k is in the reciprocal axes of the conventional cell."]}, "run_times": {"relaxation_and_ground_state": ["The learned potential PET-MAD, first guess at the structure, which DFT may not use (12 atoms): 11 s on 4 vCPUs (Intel Xeon).", "r²SCAN single point, 3 runs (12 atoms): from 4 s (32 k-points) to 15 s (4×4×4 k-mesh, spin-polarised) on 4 vCPUs (AMD EPYC), summing to 30 s.", "r²SCAN relaxation (12 atoms, 4×4×4 k-mesh, 7 steps): 74 s on 4 vCPUs (Intel Xeon Platinum 8259CL).", "r²SCAN single point with band energies, 3 runs (12 atoms, 4×4×4 k-mesh): from 11 s (bands at 45 k-points) to 14 s (bands at 44 k-points) on 4 vCPUs (AMD EPYC), summing to 38 s.", "r²SCAN+SOC single point with band energies (12 atoms, 32 k-points, bands at 9 k-points): 31 s on 4 vCPUs (AMD EPYC 9R45).", "Together these used 12 vCPU-minutes."]}}